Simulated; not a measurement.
{"property": "XPS core-level shifts at a defect", "host": "monoclinic HfO₂", "formula": "HfO2", "space_group": "P2_1/c", "defect": "Al on a site of Hf next to a vacancy of O", "symbol": "Al_Hf–v_O(-1)", "charge": -1, "series": ["Core-level shifts of Al in monoclinic HfO₂", "Core-level shifts of the host's atoms around a guest on a site of Hf next to a vacancy of O in monoclinic HfO₂"], "method": "Every value is calculated by DFT, and not measured, in the plane-wave PAW program VASP 6.6.1. The cell has 144 sites, on a lattice from r²SCAN in our DFT code, with one mean-value k-point, a cutoff of 410 eV and the PAW files Al_GW, Hf_sv_GW and O. The start is the lowest state of this charge in an earlier search of many sites, shapes and spins, in r²SCAN and HSE06. Its relaxation is in the meta-GGA r²SCAN, as a closed shell. That state's bonds, charges and core levels are used to choose at most three atoms, within 5.5 Å of the defect. On that structure, r²SCAN, the screened hybrid HSE06 and the GGA PBEsol give each one's binding energy as the difference of two total energies (ΔSCF), without and with a whole core hole. Its electron leaves the cell, the valence electrons relax, and the atoms and the other core electrons are held. The hole has no spin, and there is no spin–orbit coupling. Such an energy holds a constant of the PAW file, so only its shift is given, from a reference in the same supercell. Our own code aligns each cell with the perfect one by its far atoms' core levels, and takes out the potential of a charged defect's images, as Kumagai and Oba's point charges (Phys. Rev. B 89, 195205) in the crystal's calculated static permittivity. Bader charges are from critic2, with the smooth valence density summed in the whole density's basins, so they can differ from all-electron ones. The warm-ups start from neutral atoms' density, which in a charged cell draws a harmless warning from VASP's mixer (BRMIX).", "definitions": "A positive shift is to a higher binding energy. It's that between two peaks of one sample, with one Fermi level, in the limit of few defects. A defect that moves the Fermi level also moves all the peaks together, which isn't counted. A charged defect's own potential is counted, with no screening by free carriers or by a nearby defect of the other sign. The initial-state part is from the Kohn–Sham core level in the ground state, and the screening part is the rest, which is negative where the electrons screen the hole better than at the reference. The final state is the one that an SCF with a closed shell reached, and there are no satellites, widths or intensities. Few atoms lie beside a dilute defect, so a shift doesn't show that its peak could be seen. A small v is a vacancy.", "lab_check": "This method missed its lab check, whose mark was a mean miss of 25%. On 36 shifts of a host's atom with one or two known bonds changed, r²SCAN's mean miss was 0.63 eV, or 56% of the measured shifts' mean size (59% in HSE06 and 52% in PBEsol). Of the 34 that were measured at 0.3 eV or more, it gave 33 the right sign and 1 almost no shift, but it gave the smaller shift of Si–H in silicon the wrong sign. All are lines of O, C, Si, Ge or As, so no metal's line was checked, and none was measured at a lone defect in a bulk crystal. They are of the same bond at a surface, at an interface or in a film, where its strain, screening and charge differ. Our shift was too large in 13 of the 14 where our defect was charged (mostly O–H), and too small in 15 of the 22 where it was neutral. On 6 shifts between two forms of a guest, mostly in heavily doped or implanted samples, r²SCAN's mean miss was 2.55 eV (89%), with every sign right. Most of that miss is from two shifts in SiO₂ between forms of opposite charge, which it made about 2.5 times too large.", "known_error": "In our tests in r²SCAN, a cell about twice as large moved 35 shifts at 16 charged defects by a mean 0.02 eV (1.5% of their mean size) and at most 0.08, and 12 shifts at 6 neutral ones by a mean 0.04 eV (6%) and at most 0.15, at a deep defect in silicon. A cutoff of 600 eV with harder PAW files for the light elements moved 20 shifts by a mean 0.01 eV (0.7%). Like atoms' core levels in the perfect cells differ by up to 0.04 eV, and mostly by under 0.01, so a shift of under 0.1 eV means little. Searching 61 defects again, with three times the random moves, found a lower state at 7 of their 183 stable charges (4%).", "notes": ["Any electrons in the empty site are counted in its neighbours' Bader charges, and can be shared out unevenly among like atoms, so only their sum is reliable.", "In our tests on a few gas molecules, the frozen core of this PAW file for Al put two Al 2p shifts a mean 0.15 eV (12%) off all-electron ΔSCF's in PySCF.", "In our tests on a few gas molecules, this PAW file for Hf, with its frozen core, made Hf 4f shifts from the HfO₂ molecule's line about 0.3 eV (19%) larger than all-electron ΔSCF's in PySCF."], "lines": [{"line": "Al 2p", "atom": "Al1", "which": "the defect's own Al", "neighbours_in_r²SCAN": "5 O at 1.85 to 2.05 Å", "Bader_charge_in_r²SCAN_e": 2.48, "against": "the line of Al_Hf(-1) in the same crystal", "shift_eV": {"r²SCAN": -0.3, "HSE06": -0.28, "PBEsol": -0.29}, "agreement_between_methods": "The three methods agree on the sign. They span 0.02 eV, or 7% of their mean size.", "parts_in_r²SCAN_eV": {"initial_state": -0.11, "screening": -0.19}, "alignment_and_images_included_in_r²SCAN_eV": -0.04, "reference_sites_in_r²SCAN": [{"neighbours": "6 O at 1.85 to 2.12 Å", "Bader_charge_e": 2.52}]}, {"line": "O 1s", "atom": "O2", "which": "the O whose bonds the defect changes most, or one of several such, which is on or near a site of its own, 1.9 Å from the nearest part of the defect", "neighbours_in_r²SCAN": "1 Al at 1.85 Å and 2 Hf at 2.03 to 2.13 Å", "Bader_charge_in_r²SCAN_e": -1.41, "against": "the line of O on the same kind of site in the perfect crystal", "shift_eV": {"r²SCAN": -0.34, "HSE06": -0.36, "PBEsol": -0.34}, "shift_from_the_mean_line_of_all_its_sites_eV": {"r²SCAN": -0.58, "HSE06": -0.62, "PBEsol": -0.57}, "agreement_between_methods": "The three methods agree on the sign. They span 0.02 eV, or 6% of their mean size.", "parts_in_r²SCAN_eV": {"initial_state": -0.43, "screening": 0.09}, "alignment_and_images_included_in_r²SCAN_eV": -0.3, "reference_sites_in_r²SCAN": [{"share": 0.5, "neighbours": "4 Hf at 2.14 to 2.25 Å", "Bader_charge_e": -1.35, "shift_from_the_mean_eV": 0.24}, {"is_this_atom's": true, "share": 0.5, "neighbours": "3 Hf at 2.04 to 2.14 Å", "Bader_charge_e": -1.29, "shift_from_the_mean_eV": -0.24}]}, {"line": "Hf 4f", "atom": "Hf7", "which": "the Hf whose bonds the defect changes most, or one of several such, which is on or near a site of its own, 2.1 Å from the nearest part of the defect", "neighbours_in_r²SCAN": "6 O at 2.06 to 2.24 Å", "Bader_charge_in_r²SCAN_e": 2.08, "against": "the line of Hf in the perfect crystal", "shift_eV": {"r²SCAN": -0.98, "HSE06": -1.02, "PBEsol": -0.84}, "agreement_between_methods": "The three methods agree on the sign. They span 0.18 eV, or 19% of their mean size.", "parts_in_r²SCAN_eV": {"initial_state": -0.54, "screening": -0.44}, "alignment_and_images_included_in_r²SCAN_eV": -0.3, "reference_sites_in_r²SCAN": [{"neighbours": "7 O at 2.04 to 2.25 Å", "Bader_charge_e": 2.65}]}], "structure_in_r²SCAN": {"shape": "One Al lies on a 7-fold site of Hf, with 5 O at 1.85 to 2.05 Å. A 4-fold site of O is empty, 2.28 Å from the Al. The empty site of O is of kind 1 of 2, which has 4 Hf at 2.14 to 2.25 Å in the perfect crystal.", "largest_force_eV_per_Å": 0.02, "triplet_above_the_closed_shell_at_this_structure_and_k_point_eV": 1.37, "nearest_and_most_shifted_atoms": {"columns": "atom, x, y and z (Å from the defect's middle), Bader charge (e), and initial-state shift (eV; Al 2p, Hf 4f and O 1s) from its own site in the perfect crystal, or for one of the defect's own atoms from its reference", "rows": ["Al1 0.634 0.776 -0.547 +2.48 -0.11", "O2 2.123 -0.313 -0.358 -1.41 -0.43", "O3 1.532 2.185 -1.373 -1.42 -0.39", "O4 1.211 1.406 1.192 -1.38 -0.40", "O5 -0.187 -0.506 -1.883 -1.47 -0.40", "O6 -0.999 1.755 0.215 -1.46 -0.42", "Hf7 -2.153 0.317 1.490 +2.08 -0.54", "Hf8 -0.019 -2.248 1.947 +2.30 -0.42", "Hf9 -1.719 -1.746 -1.032 +2.38 -0.59", "O10 -1.090 -3.252 0.324 -1.37 -0.05", "O11 -2.952 -0.307 -0.361 -1.30 -0.18", "O12 -1.056 -0.684 3.134 -1.37 -0.04", "O13 -0.829 1.982 -2.466 -1.31 -0.83", "O14 1.712 -1.161 2.246 -1.30 -0.23", "Hf15 2.901 0.327 1.519 +2.64 -0.30", "O16 -3.394 -1.134 2.259 -1.30 -0.22"]}, "references": {"Al_Hf(-1)": "One Al lies on a 7-fold site of Hf, with 6 O at 1.85 to 2.12 Å."}, "primitive_cell_Å": ["5.1136 0.0000 -0.0068", "0.0000 5.1816 0.0000", "-0.8647 0.0000 5.2237"], "supercell_matrix": [[-1, 2, -1], [1, 2, 1], [2, -1, -1]], "nearest_image_Å": 12.4}, "run_times": ["r²SCAN relaxation in VASP, with core levels and a triplet's single point, 2 runs (143 to 144 atoms): 535 to 606 s each on 16 vCPUs (AMD EPYC).", "r²SCAN relaxation of the perfect cell in VASP, with core levels and Bader charges (144 atoms): 341 s on 16 vCPUs (AMD EPYC).", "r²SCAN single point in VASP, and its Bader charges in critic2, 3 runs (143 to 144 atoms): 180 to 274 s each on 16 vCPUs (AMD EPYC, Intel Xeon).", "r²SCAN single points without a core hole and with each, in VASP, from a semilocal warm-up, 4 runs (143 to 144 atoms): 285 to 1,268 s each on 16 vCPUs (AMD EPYC, Intel Xeon).", "HSE06 single point without a core hole, in VASP, from a semilocal warm-up, 3 runs (143 to 144 atoms): 1,096 to 2,040 s each on 16 vCPUs (AMD EPYC, Intel Xeon).", "HSE06 single point with a core hole, in VASP, from a semilocal warm-up, 7 runs (143 to 144 atoms): 1,049 to 1,855 s each on 16 vCPUs (AMD EPYC, Intel Xeon).", "PBEsol single points without a core hole and with each, in VASP, from a semilocal warm-up, 4 runs (143 to 144 atoms): 370 to 563 s each on 16 vCPUs (AMD EPYC).", "PBEsol single point without a core hole, in VASP, from a semilocal warm-up (144 atoms): 222 s on 16 vCPUs (AMD EPYC)."]}